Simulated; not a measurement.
{"material": "amorphous SiO₂/largely crystalline HfO₂ with an oxide layer of Nd, at 3.6×10¹⁴ cations/cm²", "family": "thinner and thicker dipole layers between amorphous silica and largely crystalline hafnia", "design": {"dopant": "Nd", "codopant": null, "share": 50, "cations": 4}, "added_cations_1e14_per_cm2": {"Nd": 3.63}, "method": "Learned potentials made this structure. NEP89 quenched the two films, and PET-MAD relaxed them, and then, with every mass set to 25 u, melted the middle of the stack at 5000 K, held it at 3200 K for 4.5 ps, cooled it to 1400 K in 9 ps and then to 100 K, and relaxed it. r²SCAN in our DFT code at 500 eV (PAW, Γ point, dipole correction) then relaxed it for up to 12 steps, towards 0.12 eV/Å. Atoms tagged 0 stayed where the potentials put them, and those tagged 2 moved as one body. The undoped stacks' and crystalline oxides' values were calculated beforehand in our DFT code, with the same PAW files. A threshold shift is the vacuum step of a blank, which is the same stack with a layer of HfO₂, less this stack's. The learned potential is poor for open 4f shells, so it melted La in place of Nd, and only the DFT relaxation tells the two apart. There Nd is trivalent, with its 4f electrons held in the core, so their levels are left out of the gap. The blank's layer has as many cations as this one. What HSE06 adds to the blank is taken from a blank with eight. No cell was tested for whether bonds still join the silica to the hafnia.", "check_against_measurements": "At this dose the method failed its check. With La, Al and Y, mean shifts from the blank were 0.165 V off, where predicting no shift gives 0.166, though the three came out in the measured order. From the stack with no layer, which wasn't the check's zero, they were 0.05 V off. The measured values were interpolated or scaled from other doses, and the other elements and quantities are unchecked at this one. No measured shift was compared for Nd.", "limits": "There is no silicon channel, gate metal or fixed charge, and the layer was put at the interface by hand. The potentials have no explicit long-range electrostatics. PET-MAD's energies favour large dipoles more than r²SCAN's do, so it probably exaggerates differences between layers. The slab's free faces can set its gap. The melt's height is fixed by an assumed volume for each oxide, which the added thickness mostly repeats.", "note": "This is one small glass. Its step scatters from glass to glass by 0.6 to 1.2 V, depending on the layer, so only the mean of many is a prediction. A state's shares are as our DFT code divides it among the atoms, and another division would give other shares.", "caution": "Some of these results are doubtful; see the notes after them.", "zero_of_the_shifts": "The blank only adds HfO₂ to HfO₂, which should shift nothing, yet its vacuum step lies 0.21 ± 0.05 V from that of the stack with no layer, for an unknown cause. So the zero of these shifts is unsure by about that much, and those from the blank were mostly more negative than the measured ones.", "threshold_shift_of_all_cells_V": {"mean": -0.3, "standard_error": 0.073, "cells": 127, "mean_from_the_stack_with_no_layer": -0.086}, "r2SCAN": {"vacuum_step_hafnia_less_silica_eV": -0.801, "slab_gap_eV": 4.459, "highest_filled_state_shares": {"Si": 0.0, "O": 0.95, "Hf": 0.05, "Nd": 0.0}, "lowest_empty_state_shares": {"Si": 0.0, "O": 0.39, "Hf": 0.61, "Nd": 0.0}, "threshold_shift_V": -0.266, "largest_force_left_eV_per_angstrom": 0.107, "dopants": {"Nd": {"effective_coordination_number": 4.9, "oxygen_bond_angstrom": 2.338, "share_of_its_oxygens_on_Si": 0.47, "share_of_its_oxygens_on_Hf": 0.59}}, "Si_O_Si_bridges": 43, "oxygens_on_one_Si": 10, "O_O_bonds": 0}, "structure_from_the_learned_potentials": {"cell_angstrom": [10.5, 10.5, 28.0], "elements": "Si Si Si O O Si O Si O O O O O Si O Si O Si O O O Si O O Si O O O O O Si Si Si O Si Si O Si O O O O Si O Si O O O O O Si Si O O O Si Si O O O Si O O Si O O O O O O O O Hf O O O Hf O O O O O O O O O O O Hf Hf O O O O Hf O Hf Hf Hf Hf Hf O O O O Hf O Hf O Hf Hf O O O O Hf O O Hf O Hf Hf Hf O O Hf Hf O Hf Hf O O O O Hf O O O O O O O O O Nd O O Nd O Nd Nd O O O", "tags": "1000001001111010101000100000111111001100000110100011111111101111011010001222122122122221111112211121212112121222112111222112211122122121112212211111111111", "positions_angstrom": [[2.875, 6.307, 11.353], [4.351, 6.326, 8.876], [2.448, 8.462, 8.027], [2.838, 4.144, 6.187], [7.627, 9.33, 5.33], [5.653, 1.527, 7.777], [5.241, 0.696, 9.055], [7.677, 0.293, 6.024], [6.146, 0.677, 6.457], [0.17, 5.663, 12.866], [7.551, 7.048, 12.692], [4.194, 6.506, 10.467], [2.301, 7.666, 11.997], [7.079, 5.138, 6.13], [7.563, 6.44, 10.157], [1.261, 4.443, 6.437], [2.385, 3.007, 9.874], [0.442, 7.311, 6.378], [4.855, 9.151, 10.655], [1.574, 8.473, 6.644], [0.241, 3.421, 5.636], [9.214, 2.897, 5.952], [8.517, 4.733, 11.795], [8.537, 1.519, 5.293], [8.112, 7.9, 5.96], [5.745, 7.101, 8.718], [7.882, 7.853, 7.581], [10.353, 6.924, 7.829], [0.065, 3.999, 10.594], [0.314, 10.488, 11.122], [10.435, 7.676, 9.306], [9.313, 10.234, 10.551], [7.305, 5.81, 11.636], [1.943, 5.589, 10.24], [7.291, 6.694, 8.57], [4.309, 4.074, 6.866], [4.825, 4.036, 14.179], [7.653, 7.039, 14.422], [3.362, 9.729, 8.375], [4.557, 2.524, 7.178], [8.149, 4.062, 5.568], [8.451, 0.153, 7.442], [8.473, 1.536, 8.31], [9.401, 8.906, 9.62], [4.172, 10.207, 9.713], [7.405, 5.312, 7.721], [1.419, 8.323, 9.296], [3.285, 7.091, 7.942], [7.002, 2.208, 8.38], [9.685, 7.836, 5.525], [2.522, 8.589, 13.338], [10.042, 5.298, 11.447], [10.101, 6.601, 10.472], [3.313, 5.287, 12.523], [8.195, 10.242, 11.704], [0.87, 0.629, 12.479], [2.999, 2.17, 11.123], [9.027, 1.15, 9.762], [1.888, 1.934, 12.295], [4.376, 4.826, 8.3], [4.611, 4.309, 12.638], [1.969, 7.732, 14.617], [4.266, 2.958, 11.765], [1.349, 4.213, 9.612], [0.984, 4.418, 8.057], [3.257, 0.673, 10.645], [1.67, 9.961, 13.249], [9.368, 2.627, 7.55], [10.228, 1.363, 13.348], [7.318, 6.586, 5.395], [1.026, 5.926, 5.799], [5.529, 4.662, 5.94], [3.757, 0.946, 17.213], [3.777, 6.206, 20.884], [6.264, 0.96, 22.643], [3.777, 9.706, 20.886], [6.262, 2.788, 18.558], [6.306, 6.207, 20.686], [1.059, 6.202, 20.708], [7.951, 6.724, 17.935], [6.263, 4.458, 22.641], [3.465, 0.953, 22.704], [5.123, 0.964, 19.023], [8.704, 7.954, 22.707], [1.019, 4.453, 22.664], [6.264, 7.963, 22.637], [9.033, 2.7, 20.892], [10.423, 7.901, 19.053], [6.407, 9.827, 18.549], [6.671, 1.046, 15.573], [0.352, 6.478, 16.828], [10.363, 4.452, 19.123], [5.472, 8.03, 18.783], [6.306, 9.713, 20.683], [2.316, 6.204, 22.287], [4.056, 8.824, 13.71], [1.558, 9.392, 18.552], [6.152, 4.294, 15.695], [10.151, 0.951, 21.187], [9.396, 0.655, 17.284], [7.557, 9.705, 22.271], [6.536, 8.12, 14.798], [1.06, 9.705, 20.706], [9.139, 7.392, 15.04], [2.278, 1.102, 18.541], [2.315, 2.702, 22.287], [7.347, 2.832, 14.87], [10.148, 4.451, 21.189], [5.244, 5.96, 16.66], [7.557, 6.204, 22.274], [2.316, 9.704, 22.288], [9.033, 9.702, 20.89], [0.198, 9.576, 17.062], [3.03, 9.599, 17.131], [6.308, 2.703, 20.684], [0.977, 2.768, 18.593], [2.226, 4.255, 18.12], [7.506, 1.315, 17.89], [7.556, 2.701, 22.273], [3.464, 7.954, 22.703], [4.895, 4.456, 21.168], [6.204, 6.058, 18.442], [9.367, 7.843, 17.299], [1.061, 2.698, 20.705], [3.779, 2.705, 20.888], [0.565, 6.347, 14.764], [1.29, 5.95, 18.568], [8.211, 9.418, 17.917], [4.894, 7.958, 21.165], [4.896, 0.956, 21.167], [6.336, 0.699, 13.639], [1.02, 7.955, 22.664], [8.703, 4.451, 22.705], [1.562, 4.8, 15.123], [10.149, 7.954, 21.189], [7.117, 4.266, 17.554], [10.211, 1.018, 19.119], [5.34, 2.453, 16.725], [1.02, 0.955, 22.664], [8.706, 0.95, 22.706], [8.49, 0.429, 15.487], [9.034, 6.203, 20.895], [3.463, 4.455, 22.702], [5.523, 10.167, 16.703], [8.088, 1.993, 12.818], [2.456, 7.59, 18.542], [3.046, 1.52, 15.538], [1.365, 2.671, 14.852], [7.372, 5.507, 14.739], [6.108, 9.191, 12.525], [4.298, 8.019, 16.048], [5.127, 4.42, 19.13], [5.954, 4.972, 11.929], [0.078, 2.267, 16.825]]}, "structure_after_r2SCAN": {"cell_angstrom": [10.5, 10.5, 28.0], "elements": "Si Si Si O O Si O Si O O O O O Si O Si O Si O O O Si O O Si O O O O O Si Si Si O Si Si O Si O O O O Si O Si O O O O O Si Si O O O Si Si O O O Si O O Si O O O O O O O O Hf O O O Hf O O O O O O O O O O O Hf Hf O O O O Hf O Hf Hf Hf Hf Hf O O O O Hf O Hf O Hf Hf O O O O Hf O O Hf O Hf Hf Hf O O Hf Hf O Hf Hf O O O O Hf O O O O O O O O O Nd O O Nd O Nd Nd O O O", "tags": "1000001001111010101000100000111111001100000110100011111111101111011010001222122122122221111112211121212112121222112111222112211122122121112212211111111111", "positions_angstrom": [[2.894, 6.178, 11.354], [4.351, 6.326, 8.876], [2.448, 8.462, 8.027], [2.838, 4.144, 6.187], [7.627, 9.33, 5.33], [5.653, 1.527, 7.777], [5.222, 0.72, 9.058], [7.677, 0.293, 6.024], [6.146, 0.677, 6.457], [0.158, 5.49, 12.811], [7.572, 6.892, 12.656], [4.181, 6.501, 10.462], [2.237, 7.503, 11.984], [7.079, 5.138, 6.13], [7.591, 6.416, 10.137], [1.261, 4.443, 6.437], [2.319, 2.806, 9.774], [0.442, 7.311, 6.378], [4.976, 9.113, 10.603], [1.574, 8.473, 6.644], [0.241, 3.421, 5.636], [9.214, 2.897, 5.952], [8.513, 4.602, 11.693], [8.537, 1.519, 5.293], [8.112, 7.9, 5.96], [5.745, 7.101, 8.718], [7.882, 7.853, 7.581], [10.353, 6.924, 7.829], [0.062, 3.868, 10.533], [0.308, 10.473, 11.132], [10.468, 7.615, 9.322], [9.322, 10.167, 10.546], [7.322, 5.685, 11.565], [2.008, 5.403, 10.254], [7.291, 6.694, 8.57], [4.309, 4.074, 6.866], [4.885, 3.699, 14.012], [7.64, 6.754, 14.366], [3.362, 9.729, 8.375], [4.557, 2.524, 7.178], [8.149, 4.062, 5.568], [8.451, 0.153, 7.442], [8.473, 1.536, 8.31], [9.43, 8.84, 9.626], [4.218, 10.155, 9.708], [7.405, 5.312, 7.721], [1.443, 8.277, 9.309], [3.285, 7.091, 7.942], [7.002, 2.208, 8.38], [9.685, 7.836, 5.525], [2.55, 8.407, 13.316], [10.039, 5.16, 11.384], [10.153, 6.488, 10.438], [3.403, 5.2, 12.526], [8.219, 10.08, 11.715], [0.968, 0.518, 12.484], [2.993, 2.054, 11.049], [8.989, 1.078, 9.764], [1.954, 1.853, 12.302], [4.376, 4.826, 8.3], [4.654, 4.159, 12.517], [1.999, 7.558, 14.606], [4.277, 2.9, 11.543], [1.356, 4.083, 9.584], [0.984, 4.418, 8.057], [3.245, 0.533, 10.66], [1.773, 9.816, 13.184], [9.368, 2.627, 7.55], [10.395, 1.218, 13.465], [7.318, 6.586, 5.395], [1.026, 5.926, 5.799], [5.529, 4.662, 5.94], [3.742, 0.518, 17.133], [3.777, 5.744, 20.746], [6.264, 0.498, 22.505], [3.777, 9.243, 20.747], [6.286, 2.378, 18.427], [6.306, 5.744, 20.548], [1.059, 5.74, 20.569], [7.903, 6.342, 17.891], [6.263, 3.995, 22.502], [3.464, 0.49, 22.566], [5.15, 0.527, 18.89], [8.704, 7.492, 22.568], [1.018, 3.99, 22.525], [6.264, 7.5, 22.498], [9.033, 2.237, 20.753], [10.417, 7.45, 18.924], [6.397, 9.376, 18.414], [6.642, 0.707, 15.542], [0.293, 6.01, 16.71], [10.363, 3.984, 18.988], [5.431, 7.619, 18.642], [6.306, 9.251, 20.544], [2.316, 5.741, 22.148], [4.112, 8.544, 13.629], [1.551, 8.93, 18.413], [6.123, 3.969, 15.586], [10.151, 0.489, 21.048], [9.415, 0.226, 17.07], [7.557, 9.242, 22.133], [6.505, 7.814, 14.761], [1.06, 9.242, 20.567], [9.121, 7.082, 14.991], [2.264, 0.644, 18.462], [2.315, 2.239, 22.148], [7.351, 2.511, 14.884], [10.148, 3.988, 21.051], [5.204, 5.61, 16.539], [7.556, 5.742, 22.135], [2.315, 9.241, 22.149], [9.033, 9.24, 20.751], [0.19, 9.126, 16.927], [3.03, 9.173, 17.031], [6.308, 2.24, 20.545], [0.958, 2.3, 18.46], [2.182, 3.781, 17.891], [7.519, 0.925, 17.67], [7.556, 2.238, 22.134], [3.464, 7.491, 22.564], [4.895, 3.993, 21.029], [6.148, 5.64, 18.327], [9.331, 7.404, 17.204], [1.061, 2.235, 20.566], [3.779, 2.242, 20.749], [0.641, 6.102, 14.684], [1.273, 5.482, 18.417], [8.179, 9.024, 17.688], [4.894, 7.495, 21.027], [4.896, 0.493, 21.028], [6.294, 0.412, 13.604], [1.02, 7.492, 22.525], [8.702, 3.988, 22.566], [1.736, 4.613, 14.93], [10.149, 7.491, 21.05], [7.097, 3.903, 17.447], [10.159, 0.584, 18.946], [5.316, 2.081, 16.638], [1.02, 0.493, 22.525], [8.706, 0.488, 22.567], [8.492, 0.141, 15.248], [9.034, 5.741, 20.756], [3.463, 3.993, 22.563], [5.499, 9.755, 16.581], [8.208, 1.6, 13.008], [2.436, 7.117, 18.382], [3.064, 1.163, 15.481], [1.47, 2.454, 14.863], [7.32, 5.215, 14.621], [6.144, 8.966, 12.509], [4.33, 7.669, 15.902], [5.102, 3.967, 18.993], [5.955, 4.884, 11.821], [0.119, 1.838, 16.646]]}, "notes_on_the_results": {"known_limit": "Where our DFT code holds a lanthanide's 4f shell in the core, it uses pslibrary's PAW files with an added f projector. That projector was set by agreement with VASP, so a repeat in VASP isn't wholly independent. "}, "run_times": ["melt and quench of 2 cells with the learned potential PET-MAD, 64 runs (154 atoms): 2,499 to 5,071 s each on 4 vCPUs (AMD EPYC, Intel Xeon).", "r²SCAN relaxation in our DFT code, 127 runs (154 atoms): 107 to 627 s each on 16 vCPUs (AMD EPYC, Intel Xeon).", "HSE06 single point in our DFT code, 4 runs (154 atoms): 523 to 857 s each on 16 vCPUs (AMD EPYC, Intel Xeon)."]}